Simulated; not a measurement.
{"reaction": "Ca(iPr-fmd)2 → Ca(iPr-fmd) + iPr-fmd", "what": "Loss of iPr-fmd from bis(N,N'-diisopropylformamidinato)calcium as a radical, in the gas", "ligands": {"iPr-fmd": "N,N'-diisopropylformamidinato"}, "about": "Each species is calculated as one uncharged molecule in vacuum, in its lowest form found, whatever its form in a real solid, liquid or vapour. Molecules are chosen to fill series, and some have never been made.", "series": ["Loss of iPr-fmd from M(iPr-fmd)2 as a radical, in the gas", "Loss of X from CaX2 as a radical, in the gas"], "method": {"program": "The DFT code, in Gaussian basis sets, with all electrons and scalar relativity (X2C).", "structures": "Shapes, conformers and spins were searched with the learned potential OrbMol-v2. The lowest few of each spin were then relaxed in PBE0-D3(BJ), which also gave the harmonic vibrations. That used x2c-TZVPPall on C and H, and the energies' basis on other atoms.", "energies": "Single points on those structures, each with a search for lower electronic states, in x2c-TZVPPall (quadruple zeta from K on) with added diffuse functions, and with no counterpoise correction. Open shells are unrestricted, and so is a singlet where that lowers it. Each species has the spin that is lowest in ωB97M-V, which is the main method. ωB97M(2) is a double hybrid.", "thermal_terms": "An ideal gas at 1 bar, of rigid rotors with PBE0-D3(BJ)'s unscaled harmonic vibrations. The entropy of modes under about 100 cm⁻¹ is damped by Grimme's formula. Only one conformer counts, so entropies and free energies of floppy molecules are rough. All the methods share these terms, and the spin–orbit shift.", "charges_and_bond_orders": "Intrinsic charges and spin populations come from the DFT code's own form of intrinsic atomic orbitals, and bond orders are Wiberg–Mayer indices in similar orbitals.", "spin_orbit_coupling": "Only degenerate radicals' first-order lowering is counted, from their PBE0 orbitals, or for a free atom from the DFT code's built-in PBE atom."}, "check_against_measurements": "This reaction counts as unchecked, as the check had too few cases like it. On 36 measured main-group bond enthalpies (nearly all to H, halogens or alkyls, and none of them to Ga or In), ωB97M-V is off by a mean of 10 kJ/mol (3.1%), and passes the marks that were set beforehand.", "check_of_the_search": "Of 139 random reactions that were searched again, with 2.5 times the effort and other random starts, 0 of 263 species and 2 of 32 saddles came out over 4 kJ/mol lower. The largest fall in a barrier was 41 kJ/mol (13%). The reaction enthalpies moved by a mean of 0.1 kJ/mol (0.04%). That leaves out 1 whose repeat hadn't ended.", "products_less_reactants": {"enthalpy_at_298_K_kJ_per_mol": {"ωB97M-V": 449.8, "PBE0-D3(BJ)": 427.8, "r²SCAN-D4": 422.3, "ωB97M(2)": 438.3}, "agreement": "The 4 values agree on its sign. They span 27 kJ/mol, or 6% of ωB97M-V's.", "its_parts_kJ_per_mol": {"ωB97M-V electronic energy": 456.5, "spin–orbit shift": 0.0, "PBE0-D3(BJ) zero-point energy": -5.3, "heating to 298 K": -1.5}, "PBE0-D3(BJ)_entropy_at_298_K_J_per_mol_K": 204, "ωB97M-V_Gibbs_energy_at_1_bar_kJ_per_mol": {"298 K": 389, "500 K": 344, "700 K": 300}, "D3(BJ)_dispersion's_part_of_PBE0's_value_kJ_per_mol": 14.1}, "the_broken_bond_in_PBE0-D3(BJ)": {"ligand": "iPr-fmd", "binds": "by 2 of its 2 possible donor atoms", "distances_Å": {"Ca–N": [2.326, 2.326]}, "sum_of_those_bonds'_orders": 0.38, "ligand's_intrinsic_charge_e": -0.87, "ligand's_Bader_charge_e": -0.8, "electronic_energy_to_part_the_unrelaxed_fragments_kJ_per_mol": 442, "their_relaxation_afterwards_kJ_per_mol": {"the rest": -1, "the ligand": -8}}, "ceilings_on_the_rate": {"method": "A rough ceiling, as no path was searched: the equilibrium constant, times the rate at which the two products would rejoin if every collision of hard spheres 5 Å across did so, and at most kT/h. A barrier to rejoining, a change of spin or the need to line up makes the real rate lower, perhaps by powers of ten. It's the forward rate alone, in the high-pressure limit, so a small molecule at a reactor's pressure can be far slower, and a surface far faster. The rates aren't checked against measurements, and an error of 10 kJ/mol changes one 8-fold at 300 °C. The methods share their entropies, whose error can be tenfold too, and isn't in the spread.", "200 °C": {"log10_of_the_rate_per_s": {"ωB97M-V": -29.0, "PBE0-D3(BJ)": -26.6, "r²SCAN-D4": -26.0, "ωB97M(2)": -27.7}, "spread_across_methods_in_powers_of_ten": 3.0, "in_ωB97M-V": {"set_by": "the products' parting", "ΔH_kJ_per_mol": 448, "log10_of_the_prefactor_of_exp(−ΔH/RT)_per_s": 20.4}}, "300 °C": {"log10_of_the_rate_per_s": {"ωB97M-V": -20.3, "PBE0-D3(BJ)": -18.3, "r²SCAN-D4": -17.8, "ωB97M(2)": -19.2}, "spread_across_methods_in_powers_of_ten": 2.5, "in_ωB97M-V": {"set_by": "the products' parting", "ΔH_kJ_per_mol": 446, "log10_of_the_prefactor_of_exp(−ΔH/RT)_per_s": 20.4}}, "400 °C": {"log10_of_the_rate_per_s": {"ωB97M-V": -14.1, "PBE0-D3(BJ)": -12.4, "r²SCAN-D4": -12.0, "ωB97M(2)": -13.3}, "spread_across_methods_in_powers_of_ten": 2.1, "in_ωB97M-V": {"set_by": "the products' parting", "ΔH_kJ_per_mol": 445, "log10_of_the_prefactor_of_exp(−ΔH/RT)_per_s": 20.4}}}, "species": [{"species": "Ca(iPr-fmd)2", "name": "bis(N,N'-diisopropylformamidinato)calcium", "formula": "C14H30CaN4", "spin": "singlet", "starts_relaxed": {"by the learned potential": 48, "by DFT, until clearly higher": 3}, "in_PBE0-D3(BJ)": {"bonds_to_the_centre": [{"ligand": "iPr-fmd", "count": 2, "binds": "by 2 of its 2 possible donor atoms", "distances_Å": {"Ca–N": [2.326, 2.326]}, "sum_of_those_bonds'_orders": 0.38, "ligand's_intrinsic_charge_e": -0.87}], "angles_degrees": {"N–Ca–N": [59, 138, 139, 140]}, "centre's_charge_e": {"intrinsic": 1.73, "Bader": 1.61}, "dipole_moment_D": 0.0, "highest_filled_level_eV": -5.56, "orbital_gap_eV": 5.19, "zero_point_energy_kJ_per_mol": 1130.7, "entropy_at_298_K_J_per_mol_K": 704, "strongest_harmonic_infrared_bands_[cm⁻¹,km/mol]": [[1381, 462], [1616, 1738], [2966, 307], [3115, 298], [3126, 248]], "atoms_Å": "Ca 0.000 0.000 0.000; C -4.159 0.406 -0.667; C -3.579 0.237 0.731; C -3.870 -1.157 1.271; N -2.159 0.484 0.718; C -1.683 1.483 1.432; N -0.398 1.768 1.459; C 0.051 2.873 2.268; C 0.729 3.924 1.400; C 0.993 2.384 3.360; H -5.236 0.222 -0.676; H -3.977 1.414 -1.041; H -3.689 -0.300 -1.357; H -4.071 0.967 1.393; H -4.943 -1.361 1.288; H -3.392 -1.911 0.641; H -3.481 -1.267 2.285; H -2.382 2.100 2.024; H -0.817 3.345 2.756; H 1.596 3.491 0.893; H 1.076 4.770 1.998; H 0.044 4.297 0.637; H 1.867 1.902 2.913; H 0.496 1.654 4.000; H 1.343 3.210 3.983; C 0.149 -0.215 -4.224; C 1.410 -0.130 -3.375; C 2.045 1.250 -3.489; N 1.109 -0.431 -1.998; C 1.679 -1.480 -1.440; N 1.442 -1.815 -0.189; C 2.108 -2.972 0.356; C 1.087 -4.010 0.802; C 3.010 -2.568 1.515; H 0.358 0.011 -5.272; H -0.596 0.501 -3.865; H -0.289 -1.213 -4.167; H 2.130 -0.868 -3.762; H 2.279 1.495 -4.527; H 1.359 2.011 -3.108; H 2.965 1.301 -2.905; H 2.374 -2.095 -2.039; H 2.740 -3.430 -0.422; H 0.435 -3.589 1.572; H 1.575 -4.895 1.218; H 0.461 -4.321 -0.036; H 3.761 -1.848 1.188; H 2.417 -2.102 2.307; H 3.522 -3.434 1.941"}}, {"species": "Ca(iPr-fmd)", "name": "(N,N'-diisopropylformamidinato)calcium", "formula": "C7H15CaN2", "spin": "doublet", "⟨S²⟩_in_ωB97M-V": 0.751, "starts_relaxed": {"by the learned potential": 32, "by DFT, until clearly higher": 1}, "in_PBE0-D3(BJ)": {"bonds_to_the_centre": [{"ligand": "iPr-fmd", "count": 1, "binds": "by 2 of its 2 possible donor atoms", "distances_Å": {"Ca–N": [2.289, 2.289]}, "sum_of_those_bonds'_orders": 0.4, "ligand's_intrinsic_charge_e": -0.92}], "angles_degrees": {"N–Ca–N": [60]}, "centre's_charge_e": {"intrinsic": 0.92, "Bader": 0.81}, "centre's_intrinsic_spin_population": 0.91, "dipole_moment_D": 2.1, "highest_filled_level_eV": -3.43, "orbital_gap_eV": 2.15, "zero_point_energy_kJ_per_mol": 565.5, "entropy_at_298_K_J_per_mol_K": 467, "strongest_harmonic_infrared_bands_[cm⁻¹,km/mol]": [[1242, 123], [1380, 128], [1608, 445], [2970, 176], [3117, 154]], "atoms_Å": "Ca 0.000 0.000 0.000; C -2.822 3.079 0.393; C -1.414 3.195 0.958; C -1.426 3.076 2.475; N -0.556 2.188 0.381; C 0.492 2.565 -0.322; N 1.297 1.676 -0.864; C 2.436 2.132 -1.626; C 2.336 1.650 -3.066; C 3.730 1.655 -0.983; H -3.482 3.838 0.818; H -2.816 3.193 -0.692; H -3.242 2.096 0.627; H -1.023 4.191 0.697; H -1.803 2.094 2.773; H -0.419 3.188 2.881; H -2.068 3.835 2.926; H 0.698 3.641 -0.457; H 2.444 3.233 -1.634; H 1.421 2.016 -3.536; H 3.189 1.992 -3.657; H 2.318 0.558 -3.098; H 3.814 2.024 0.041; H 3.755 0.562 -0.951; H 4.601 1.997 -1.547"}}, {"species": "iPr-fmd", "name": "the neutral radical of the N,N'-diisopropylformamidinato ligand", "formula": "C7H15N2", "smiles": "CC(C)[N]C=NC(C)C", "spin": "doublet", "⟨S²⟩_in_ωB97M-V": 0.785}], "run_times": ["search over shapes, conformers and spins, with the learned potential OrbMol-v2, 3 runs (24 to 49 atoms): 85 to 673 s each on 4 vCPUs (AMD EPYC).", "PBE0-D3(BJ) relaxations and vibrations, in the DFT code (49 atoms): 697 s on 32 vCPUs (AMD EPYC).", "single points in four functionals, with PBE0's charges and bond orders, in the DFT code (49 atoms): 231 s on 32 vCPUs (AMD EPYC).", "PBE0-D3(BJ) relaxations and vibrations, in the DFT code, 2 runs (24 to 25 atoms): 159 to 465 s each on 8 vCPUs (AMD EPYC).", "single points in four functionals, with PBE0's charges and bond orders, in the DFT code, 2 runs (24 to 25 atoms): 88 to 625 s each on 8 vCPUs (AMD EPYC).", "PBE0-D3(BJ) single points of the two unrelaxed fragments, in the DFT code (25 atoms): 25 s on 16 vCPUs (AMD EPYC)."]}